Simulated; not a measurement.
{"what": "The passage of one Sc atom through graphene with a four-atom hole (one C and its three neighbours).", "series": ["Metals through graphene with a four-atom hole (one C and its three neighbours) (the metal changes)", "Sc through openings in graphene (the opening changes)"], "method": "Plane-wave PAW DFT in our DFT code, with a smooth cutoff about 390 eV, Gaussian smearing of 0.05 eV, a dipole correction and a search for lower electronic states at each minimum and top. Structures, and every value that names no other method, are from r²SCAN+rVV10 on a shifted 2×2 k-mesh, at its own lattice constant. The values of HSE06+rVV10, rev-vdW-DF2, RPBE are single points at those structures, and not their own minima or saddles. HSE06's rVV10 has our DFT code's own fitted damping. RPBE has no dispersion. Each value under energies includes the change that r²SCAN+rVV10 gave on a shifted 4×4 k-mesh. The periodic cell is neutral, with one guest, and the sheet free-standing, with no substrate, metal film or field. Energies are static, with no zero-point or thermal terms, and with collinear spin and no spin–orbit coupling.", "search": "The learned potential PET-MAD-S 1.6 proposed the structures: it dropped the atom on up to ten spots of each face (or of one, where they're alike) and put it at 16 random places in the sheet, all within 3.0 Å of the defect's middle. The minima and tops given here were then relaxed in r²SCAN+rVV10, with every atom free and the cell fixed, the tops by a climbing elastic band. The atom was also dropped into the widest channel, and straight over the potential's best landing, in r²SCAN+rVV10 itself. The path is the lowest over all those hops, which may be joined through copies by symmetry. Hops that looked far lower than the highest weren't climbed. No path was tried on which the atom stays behind in place of one of the sheet's, so a lower route may exist. The landings and the path were chosen on the coarser k-mesh. In choosing the deepest minimum, one more within 0.15 eV of the lowest was also compared on the finer one.", "lab_check": "The barriers are unchecked, as we found no measured one for a metal's passage through a known opening. Against related measurements, mostly on supported sheets or bulk crystals, r²SCAN+rVV10 missed two of our marks. Taking a top under the free atom's energy plus 0.3 eV as passable, it gave 4 of 5 reported outcomes (3 of them inferred with DFT's help), but not the only one that was blocked, Au at bilayer silica. For K on graphene it gave a binding 46% (0.46 eV) stronger, and a height just over 7% lower, than those on graphite, against marks of 25% and 7%. It met our marks on 6 bond lengths in graphene's holes (1.2% off on average; 4 are EXAFS fits of N-doped carbon powders) and on adatoms' sites and magnetism (5 of 6 right, but not Co's site).", "known_errors": "The search can miss a lower path or minimum. A second one, with other random starts and twice the effort, moved 5 of 58 random cases' barriers by over 0.1 eV: one down by 0.4 eV (53%), and four up by 8 to 14%. Another learned potential led DFT to a barrier over 0.1 eV lower in 2 of 27 (by 4 to 5%), and to such a deeper minimum in 1 of 28 (by 7% of its binding). Cells about twice as large moved 10 barriers by 0.05 eV on average (1.5% of their mean, but 45% of the smallest), and their binding energies by up to 7%, though the cases that depend most on the k-mesh weren't among them. In 4 cases VASP, on the same structures, differed by up to 0.02 eV in the barrier (at most 8%) and up to 0.13 eV in the binding energy (29% of that one).", "definitions": "A minimum counts if the guest has pulled none of the sheet's atoms from its place and lies within 3.8 Å of the defect's axis, or else only where no other was found. A landing is the lowest such one that an atom dropped from that side relaxed into, which can lie within the sheet, or at which the proposed paths stopped at over 0.5 Å from the middle on that side, if the way from there has the same top. A barrier is the path's top over that landing, so it leaves out the energy to get away again afterwards. The binding energy is the free atom's and the empty sheet's, less that of the deepest minimum that counts, which needn't lie on the path. A height is over the sheet's middle plane, as that lies about the atom. The solid metal is hcp Sc.", "empty_sheet": {"cell": "C68", "unstrained_lattice_constant_A": 2.455, "faces_are_alike": true, "widest_straight_channel_radius_to_the_nuclei_A": 2.25, "buckling_A": 0.0, "cell_moment_muB": {"r²SCAN+rVV10": 1.0, "HSE06+rVV10": 1.0, "rev-vdW-DF2": 0.0, "RPBE": 0.0}, "about_the_moments": "On the finer k-mesh r²SCAN+rVV10 gives the cell 1.23 μB, so these moments, and the splitting of any levels, come partly from the coarser one.", "work_function_of_the_upper_face_eV": 4.83, "about": "This is the lowest form that was found from starts near the plain cut. One whose atoms have hopped to other sites could be lower.", "largest_move_as_the_opening_relaxed_A": 0.43}, "free_atom_moment_muB": {"r²SCAN+rVV10": 1.0, "HSE06+rVV10": 1.0, "rev-vdW-DF2": 1.0, "RPBE": 1.0}, "outcome": "A trap lies on the path, out of which the atom has to climb about 1.0 eV in r²SCAN+rVV10, more than the barrier from above. In r²SCAN+rVV10 the opening holds the atom 4.1 eV more tightly than the perfect sheet does, so getting away costs more than passing.", "energies": {"barrier_from_above_eV": {"r²SCAN+rVV10": 0.1, "HSE06+rVV10": 0.2, "rev-vdW-DF2": 0.09, "RPBE": 0.18}, "binding_energy_eV": {"r²SCAN+rVV10": 5.7, "HSE06+rVV10": 5.34, "rev-vdW-DF2": 5.1, "RPBE": 4.12}, "top_over_the_free_atom_eV": {"r²SCAN+rVV10": -4.55, "HSE06+rVV10": -4.26, "rev-vdW-DF2": -4.12, "RPBE": -3.3}, "top_over_the_deepest_minimum_eV": {"r²SCAN+rVV10": 1.15, "HSE06+rVV10": 1.08, "rev-vdW-DF2": 0.98, "RPBE": 0.81}, "deepest_minimum_over_the_solid_metal_eV": {"r²SCAN+rVV10": -1.5}, "top_over_the_solid_metal_eV": {"r²SCAN+rVV10": -0.35}, "deepest_minimum_over_an_adatom_on_the_perfect_sheet_eV": {"r²SCAN+rVV10": -4.14, "HSE06+rVV10": -4.14, "rev-vdW-DF2": -3.55, "RPBE": -3.26}, "top_over_an_adatom_on_the_perfect_sheet_eV": {"r²SCAN+rVV10": -2.99, "HSE06+rVV10": -3.06, "rev-vdW-DF2": -2.57, "RPBE": -2.45}}, "agreement": {"barrier_from_above": "The 4 functionals span 0.11 eV (110% of r²SCAN+rVV10's value), and agree on the sign.", "binding_energy": "The 4 functionals span 1.58 eV (28% of r²SCAN+rVV10's value), and agree on the sign.", "top_over_the_free_atom": "The 4 functionals span 1.25 eV (27% of r²SCAN+rVV10's value), and agree on the sign."}, "landing_from_above": {"height_A": 0.85, "nearest_neighbours_A": {"C": [2.44, 2.44, 2.44, 2.44, 2.44, 2.44, 2.6, 2.61, 2.61]}, "guest_hirshfeld_moment_muB": 0.9, "guest_bader_charge_e": 1.43, "largest_move_of_a_sheet_atom_A": 0.07, "cell_moment_muB": {"r²SCAN+rVV10": 1.0, "HSE06+rVV10": 1.0, "rev-vdW-DF2": 1.0, "RPBE": 1.0}, "work_function_of_the_upper_face_eV": 3.97}, "deepest_minimum": {"height_A": 0.02, "nearest_neighbours_A": {"C": [2.05, 2.07, 2.28, 2.38, 2.41]}, "guest_hirshfeld_moment_muB": 0.0, "guest_bader_charge_e": 1.76, "sheet_bonds_opened": ["C–C from 1.73 to 2.45 Å", "C–C from 1.74 to 2.43 Å"], "largest_move_of_a_sheet_atom_A": 0.48, "cell_moment_muB": {"r²SCAN+rVV10": 0.0, "HSE06+rVV10": 1.0, "rev-vdW-DF2": 0.0, "RPBE": 0.0}, "about_the_moments": "On the finer k-mesh r²SCAN+rVV10 gives the cell 0.73 μB, so these moments, and the splitting of any levels, come partly from the coarser one.", "work_function_of_the_upper_face_eV": 4.47}, "top_of_the_path": {"height_A": 0.67, "nearest_neighbours_A": {"C": [2.3, 2.39, 2.39, 2.46, 2.46, 2.49, 2.55, 2.61, 2.65]}, "guest_hirshfeld_moment_muB": 0.79, "guest_bader_charge_e": 1.49, "largest_move_of_a_sheet_atom_A": 0.21, "cell_moment_muB": {"r²SCAN+rVV10": 1.0, "HSE06+rVV10": 1.0, "rev-vdW-DF2": 1.0, "RPBE": 1.0}, "work_function_of_the_upper_face_eV": 3.94, "energy_of_bending_the_sheet_alone_eV": 0.42}, "path": {"about": "From above to below, in r²SCAN+rVV10, without the finer mesh. Energies count from the landing from above, and the images' include the smearing's entropy.", "steps": [{"minimum_eV": 0.0, "height_A": 0.85, "nearest_neighbours_A": {"C": [2.44, 2.44, 2.44, 2.44, 2.44, 2.44, 2.6, 2.61, 2.61]}}, {"hop": "climbed", "top_eV": 0.1, "images_height_A": [0.85, 0.67, 0.06, -0.09, -0.85], "images_eV": [0.0, 0.1, -0.89, -0.85, 0.0], "images_cell_moment_muB": [1.0, 1.0, 1.0, 1.0, 1.0], "its_dips_relaxed": [{"minimum_eV": -1.01, "height_A": 0.02, "nearest_neighbours_A": {"C": [2.05, 2.07, 2.28, 2.38, 2.41]}}]}, {"minimum_eV": 0.0, "height_A": -0.85, "nearest_neighbours_A": {"C": [2.44, 2.44, 2.44, 2.44, 2.44, 2.44, 2.6, 2.61, 2.61]}}], "crosses_this_far_from_the_axis_A": 0.5}, "structures": {"about": "Cartesian positions in Å, from r²SCAN+rVV10, of the guest and of 24 of the sheet's atoms about its way.", "cell": [[14.728, 0.0, 0.0], [-7.364, 12.755, 0.0], [0.0, 0.0, 14.0]], "empty": ["C -0.87 2.08 0.00", "C -1.16 3.49 0.00", "C 2.44 -4.18 0.00", "C 1.37 -1.79 0.00", "C 2.44 -2.75 0.00", "C 2.23 -0.29 0.00", "C 3.61 -0.74 0.00", "C 0.87 2.08 0.00", "C 2.08 1.20 0.00", "C 0.00 4.28 0.00", "C 1.16 3.49 0.00", "C 3.71 -2.14 0.00", "C 4.84 -0.02 0.00", "C 3.50 2.02 0.00", "C 2.41 4.20 0.00", "C -3.61 -0.74 0.00", "C -3.71 -2.14 0.00", "C -2.44 -2.76 0.00", "C -2.24 -0.28 0.00", "C -3.50 2.02 0.00", "C -2.09 1.21 0.00", "C 0.00 -4.04 0.00", "C -1.37 -1.79 0.00", "C 0.00 -2.41 0.00"], "landing_from_above": ["Sc 0.01 0.00 0.82", "C -0.90 2.10 -0.04", "C -1.16 3.52 0.01", "C 2.44 -4.19 0.00", "C 1.37 -1.83 -0.04", "C 2.46 -2.77 0.00", "C 2.27 -0.27 -0.04", "C 3.63 -0.75 0.00", "C 0.90 2.10 -0.04", "C 2.13 1.23 -0.05", "C 0.00 4.29 0.02", "C 1.16 3.51 0.01", "C 3.71 -2.14 0.01", "C 4.85 -0.02 0.00", "C 3.51 2.03 -0.01", "C 2.41 4.21 0.01", "C -3.63 -0.75 0.00", "C -3.71 -2.14 0.01", "C -2.46 -2.77 0.00", "C -2.27 -0.27 -0.04", "C -3.51 2.03 -0.01", "C -2.13 1.23 -0.05", "C 0.00 -4.06 -0.01", "C -1.37 -1.83 -0.04", "C 0.00 -2.46 -0.05"], "deepest_minimum": ["Sc 0.02 -0.56 0.02", "C -1.00 2.18 0.00", "C -1.17 3.56 0.00", "C 2.46 -4.27 -0.10", "C 1.24 -2.19 -0.24", "C 2.45 -2.85 -0.14", "C 2.33 -0.03 0.12", "C 3.59 -0.69 0.04", "C 1.00 2.18 0.03", "C 2.26 1.39 0.05", "C 0.00 4.34 0.00", "C 1.17 3.57 0.01", "C 3.66 -2.12 -0.05", "C 4.85 0.01 0.04", "C 3.57 2.11 0.03", "C 2.42 4.25 0.01", "C -3.59 -0.69 -0.01", "C -3.66 -2.12 0.05", "C -2.46 -2.85 0.11", "C -2.33 -0.03 -0.08", "C -3.56 2.11 0.02", "C -2.25 1.38 -0.01", "C 0.00 -4.28 -0.03", "C -1.24 -2.19 0.20", "C 0.00 -2.84 -0.03"], "top_of_the_path": ["Sc 0.11 -0.02 0.65", "C -0.92 2.10 -0.06", "C -1.16 3.51 -0.03", "C 2.44 -4.21 -0.05", "C 1.30 -1.94 -0.12", "C 2.44 -2.78 -0.07", "C 2.34 -0.16 0.09", "C 3.63 -0.73 0.05", "C 0.94 2.12 0.00", "C 2.19 1.30 -0.02", "C 0.00 4.30 -0.01", "C 1.17 3.53 0.01", "C 3.69 -2.13 -0.01", "C 4.87 -0.01 0.04", "C 3.55 2.06 0.01", "C 2.42 4.23 0.01", "C -3.63 -0.76 0.02", "C -3.72 -2.15 0.04", "C -2.47 -2.78 0.03", "C -2.27 -0.27 -0.03", "C -3.51 2.02 -0.01", "C -2.13 1.22 -0.04", "C -0.02 -4.10 0.00", "C -1.38 -1.86 -0.01", "C -0.03 -2.53 -0.05"]}, "run_times": ["relaxation with r²SCAN+rVV10 in our DFT code (2 atoms): 4 s on 8 vCPUs (AMD EPYC).", "starting structures, relaxed by the learned potential PET-MAD-S 1.6 (68 atoms): 57 s on 4 vCPUs (AMD EPYC).", "r²SCAN+rVV10 relaxations in our DFT code, with searches for lower electronic states, 27 runs (68 to 69 atoms): 55 to 244 s each on 16 vCPUs (AMD EPYC).", "a search for resting places and paths, by the learned potential PET-MAD-S 1.6 (69 atoms): 185 s on 8 vCPUs (AMD EPYC).", "r²SCAN+rVV10 climbing elastic band in our DFT code, with a search for lower electronic states at its top, 2 runs (69 atoms): 771 to 1,265 s each on 16 vCPUs (AMD EPYC).", "single points in our DFT code, with searches for lower electronic states, by r²SCAN+rVV10, rev-vdW-DF2, RPBE, 6 runs (1 to 69 atoms): 55 to 731 s each on 16 vCPUs (AMD EPYC, Intel Xeon 6975P-C).", "HSE06+rVV10 single point in our DFT code, started from r²SCAN+rVV10's, with searches for lower electronic states, 5 runs (1 to 69 atoms): 18 to 68 s each on one H200.", "single points in our DFT code, with searches for lower electronic states, by r²SCAN+rVV10 (68 atoms): 97 s on 16 vCPUs (AMD EPYC).", "r²SCAN+rVV10 relaxation of the solid metal in our DFT code (2 atoms): 44 s on 8 vCPUs (AMD EPYC)."]}